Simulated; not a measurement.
{"formula": "Ta4FeP", "space_group": "P4/mcc", "property": "Bader charges", "method": {"name": "r²SCAN, with Bader's analysis of the density", "program": "our DFT code", "known_error": "In our tests on over 100 crystals, our DFT code's and VASP's mean charges of an element differed by 0.01 e in the median, and by about 0.3 e at most, in perchlorates, where our DFT code's match a calculation with all the electrons."}, "notes": ["A Bader charge is not an oxidation state: in a salt it's usually smaller, and in an alloy it also counts how the atoms share the space.", "Our own script averages the atoms' charges, and gives any maximum of the density on a bond between two like atoms of a non-metal or metalloid to those atoms.", "Electrons between the atoms, as in an electride, count as an atom's unless the density has a maximum there.", "The values leave out spin–orbit coupling.", "The remaining notes are on the crystal's structure and ground state.", "A real form can lie above another if it is made at high pressure or temperature. DFT can also misrank two forms, as r²SCAN puts rutile above anatase, and hcp Co above bcc.", "r²SCAN puts the magnetic metals Cr, Fe and Co too low in energy beside many of their compounds, so one that has been made can seem unstable, most of all where that element is among its competing phases.", "r²SCAN can give a metal moments that are too large, or that the real one lacks, and can choose the wrong order."], "caution": "The crystal's structure or ground state is in some doubt; see the notes after the results.", "structure": {"cell": {"a": 6.153, "c": 4.949}, "sites": [["Ta", "8m", 0.159, 0.3335, 0], ["Fe", "2a", 0, 0, 0.25], ["P", "2c", 0.5, 0.5, 0.25]], "relaxed_in": "r²SCAN", "starting_structure": "a calculated one from the Materials Project"}, "values": {"mean_charges_e": {"Ta": 0.67, "Fe": -1.22, "P": -1.47}, "mean_basin_volumes_Å3": {"Ta": 15.9, "Fe": 14.0, "P": 16.2}}, "ground_state": {"method": "r²SCAN", "program": "our DFT code", "energy_above_hull_meV_per_atom": 148, "magnetic_order": "antiferromagnetic", "kind_of_order_is_decided_in_this_method": false}, "notes_on_the_results": {"notes": ["The remaining notes are on the crystal's structure and ground state.", "The crystal lies 148 meV per atom above another structure of this formula, one from our own calculations in space group P4/nbm.", "The magnetic order is undecided, since the lowest states are too close to rank with confidence."]}, "run_times": {"this_property": ["Our DFT code, r²SCAN single point with Bader charges (24 atoms, 250 k-points, spin-polarised): 66 s on 16 vCPUs (AMD EPYC)."]}}